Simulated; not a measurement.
{"formula": "Co2RhIr2", "space_group": "P-3m1", "property": "Mössbauer parameters", "of": {"nucleus": "193Ir"}, "method": {"name": "r²SCAN", "program": "dft", "known_error": "These runs use the DFT code's usual PAW data, as the ground state did."}, "notes": ["The hyperfine field rests on the calculated magnetic order, leaves out its orbital and dipolar parts, which can be as large, and isn't given as a value. It has hardly been tested at this nucleus, and may be several times off.", "Spin–orbit coupling is left out, which can move the gradients at and beside Ir. In our tests it moved some heavy elements' by next to nothing, and Bi's in Bi₂Se₃ by over half.", "The gradients are those of the magnetic state, whose order, uneven filling of the orbitals or slight distortion can give a site a gradient or an asymmetry that the structure's symmetry forbids.", "The remaining notes are on the crystal's structure and ground state.", "r²SCAN puts the magnetic metals Cr, Fe and Co too low in energy beside many of their compounds, so one that has been made can seem unstable, most of all where that element is among its competing phases.", "r²SCAN can give a metal moments that are too large, or that the real one lacks, and can choose the wrong order."], "caution": "The crystal's structure or ground state is in some doubt; see the notes after the results.", "values": {"sites": {"Ir": {"isomer_shift_mm_per_s": 0.63, "quadrupole_splitting_mm_per_s": 0.58, "Vzz_1e21_V_per_m2": 3.76, "asymmetry": 0, "Vzz_axis": "along c", "contact_hyperfine_field_T": null}}}, "structure": {"cell": {"a": 2.662, "c": 10.546}, "sites": [["Co", "2d", "1/3", "2/3", 0.4109], ["Rh", "1a", 0, 0, 0], ["Ir", "2d", "1/3", "2/3", 0.7872]], "relaxed_in": "r²SCAN", "starting_structure": "a calculated one from the Alexandria database"}, "ground_state": {"method": "r²SCAN", "program": "dft", "energy_above_hull_meV_per_atom": 45, "magnetic_order": "ferromagnetic", "kind_of_order_is_decided_in_this_method": false}, "notes_on_the_results": {"notes": ["The parameters are for atoms at rest. Velocities are for the γ ray of 73 keV. The splitting has the sign of eQVzz, for the ground level's tabulated quadrupole moment Q of +751 mb (Stone, IAEA, INDC(NDS)-0833, 2021).", "At Ir the calculation gives a contact hyperfine field of −28.2 T, counted as positive along the crystal's net spin moment.", "By Löwdin's projections in the DFT code, Ir's d orbitals hold 7.92 electrons, and dxy + dx²−y² − (dxz + dyz)/2 − dz² is −0.16, with z along the axis of Vzz. These counts move charge from anions to cations, so they compare only between sites with like neighbours, and to about 0.03 electron. A positive imbalance makes Vzz more positive, but uneven p orbitals, which aren't counted, often outweigh it.", "The isomer shift is against Ir metal, from the density at the nucleus by a straight line that is fitted to the measured shifts of 7 sites. So few sites make the known error itself unsure, and five of them are complex ions, which we calculated in salts of our own choice.", "The remaining notes are on the crystal's structure and ground state.", "The magnetic order is undecided, since the lowest states are too close to rank with confidence."]}, "run_times": {"this_property": ["r²SCAN single point with electric field gradients (5 atoms, 7,688 k-points, spin-polarised): 90 s on 16 vCPUs (Intel Xeon).", "r²SCAN single point with electric field gradients on a coarser k-mesh as a check (5 atoms, 3,042 k-points, spin-polarised): 3.1 min on 4 vCPUs (Intel Xeon).", "r²SCAN single point (5 atoms, 1,800 k-points, spin-polarised): 61 s on 4 vCPUs (AMD EPYC).", "Together these used 41 vCPU-minutes."]}}